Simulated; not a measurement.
{"formula": "ScNiIrGa", "space_group": "I-4m2", "property": "plasma frequency and Fermi velocity", "method": {"name": "r²SCAN", "program": "The DFT code and BoltzTraP2 26.3.1", "known_error": "In our tests on 28 metals, its plasma frequencies missed the measured ones by 13% in the median and were mostly too high, most of all in the magnets Fe and FeSn, at 1.7 and 2.6 times the measured."}, "notes": ["BoltzTraP2 interpolated the bands from 301 irreducible k-points. The sums over the Fermi surface are at 300 K, without spin–orbit coupling. The plasma frequency is Drude's, unscreened. All electrons are taken to have one mean free path λ, which isn't calculated. Correlations that make electrons heavier are left out."], "values": {"plasma_frequency_eV": 4.98, "rms_fermi_velocity_1e5_m_per_s": 6.73, "resistivity_times_mean_free_path_1e-16_ohm_m2": 13.9, "lowest_plasma_frequency_eV": 2.61, "highest_plasma_frequency_eV": 7.79, "resistivity_times_mean_free_path_along_best_axis_1e-16_ohm_m2": 5.87, "resistivity_times_mean_free_path_along_worst_axis_1e-16_ohm_m2": 44.3}, "structure": {"cell": {"a": 4.106, "c": 6.836}, "sites": [["Sc", "2a", 0, 0, 0], ["Ni", "2c", 0, 0.5, 0.25], ["Ir", "2d", 0, 0.5, 0.75], ["Ga", "2b", 0, 0, 0.5]], "relaxed_in": "r²SCAN", "starting_structure": "a calculated one from the Alexandria database"}, "ground_state": {"method": "r²SCAN", "program": "dft", "energy_above_hull_meV_per_atom": 64, "magnetic_order": "none"}, "notes_on_the_results": {"notes": ["The plasma frequency is 2.61 eV in the ab plane and 7.79 along c, with a root mean square of 4.98. On their own k-mesh, these sums have 0.30 states per eV and atom at the Fermi level.", "The resistivity times λ is 44.3 × 10⁻¹⁶ Ω m² in the ab plane and 5.87 along c, with a harmonic mean of 13.9."]}, "run_times": {"this_property": ["r²SCAN single point with band energies, 3 runs (4 atoms, 800 k-points): from 13 s (bands at 126 k-points) to 17 s (bands at 301 k-points) on 4 vCPUs (AMD EPYC), summing to 45 s.", "BoltzTraP2, band interpolation and Boltzmann transport, 2 runs (4 atoms, 4 bands): 15 s (126 irreducible k-points) and 16 s (301 irreducible k-points) on 4 vCPUs (Intel Xeon).", "Together these used 5.1 vCPU-minutes."]}}